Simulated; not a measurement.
{"formula": "MnCu2Zn6", "space_group": "C2/m", "property": "magnetic moments under pressure", "method": {"name": "r²SCAN, from cells of slightly less and more volume with the shape and atoms relaxed, at 0 K", "program": "dft", "known_error": "In our tests of r²SCAN on three strongly magnetic metals, the net moment's fall with pressure was within 12% of the measured one in two of them, but three times too small in YFe₂, and in 29 crystals whose d ln m/d ln V was 1 or more, another meta-GGA found no magnetic order in half, and typically differed by a factor of two in the rest."}, "notes": ["The remaining notes are on the crystal's structure and ground state.", "r²SCAN can give a metal moments that are too large, or that the real one lacks, and can choose the wrong order."], "caution": "The crystal's structure or ground state is in some doubt; see the notes after the results.", "structure": {"cell": {"a": 11.185, "b": 3.79, "c": 5.973, "beta": 108.3}, "sites": [["Mn", "2a", 0, 0, 0], ["Cu", "4i", 0.4425, 0, 0.6663], ["Zn", "4i", 0.1064, 0, 0.6583], ["Zn", "4i", 0.2201, 0, 0.3368], ["Zn", "4i", 0.3353, 0, 1.0039]], "relaxed_in": "r²SCAN", "starting_structure": "a calculated one from the Alexandria database"}, "values": {"log_moment_slope_with_log_volume": 0.57, "hydrostatic_bulk_modulus_GPa": 107}, "ground_state": {"method": "r²SCAN", "program": "dft", "energy_above_hull_meV_per_atom": 64, "magnetic_order": "antiferromagnetic"}, "notes_on_the_results": {"notes": ["With 2% less and more volume (steps of 0.02 in ln V), and the shape and atoms relaxed, in the same magnetic order, the pressure changes by +2.26 and −2.04 GPa, which is a bulk modulus of 107 GPa. Each 1% of volume changes a by 0.44%, b by 0.24% and c by 0.33%, and the angles too.", "The integral of the spin density's size, which is 0.49 μB per atom, changes by −1.16% when squeezed and by +1.12% when stretched, so d ln m/d ln V is 0.57.", "The remaining notes are on the crystal's structure and ground state.", "The crystal's relaxation moved far from the starting structure."]}, "run_times": {"this_property": ["r²SCAN relaxation in a fixed cell, 9 runs (18 atoms, 432 k-points, spin-polarised): from 48 s (1 step) to 2.5 min (3 steps) on 16 vCPUs, summing to 11 min."]}}